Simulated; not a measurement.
{"formula": "Hf3NiPd3As4", "space_group": "Pm", "property": "orbital make-up of the electronic states", "method": {"name": "r²SCAN, with Löwdin's projections of the states", "program": "our DFT code", "known_error": "In our tests on 61 crystals, our DFT code and VASP agreed within 0.05 eV on a centre and 1 point on a share nine times in ten, but another choice of orbitals often changes a share by 10 to 60% of itself, and typically moves a centre by 0.1 eV, or by 0.3 for an early metal's d and 0.7 for a metal's p."}, "notes": ["Our DFT code projects the states on free atoms' orbitals, made orthogonal by Löwdin's method, and our own script averages over energy, so counts and shares are approximate.", "A shell's centre is the mean energy of the middle 80% of its filled states, over all its element's atoms, and its marks are the means around their 10% and 90% points. Its count includes its share of the bonds, so a formally empty shell has one too.", "Energies are from the Fermi level, and states are counted down to −12 eV, or −17 for Hf 5d, As 4s and As 4p. A shell may have gaps between its marks, so its centre is a mean and needn't be a level. Weight in a distant band can pull a mark far out, and the centre too.", "Densities of states are of both spins, and are converged to about 5%, except beside narrow peaks and in dips. Those at the Fermi level are averaged over about 0.1 eV, so beside a steep edge they take in its tail.", "The rest of the states lies in shells that aren't named, such as most elements' outer s, or in no orbital, as between the atoms. Most metals' empty p shells aren't projected on, so their neighbours' counts and shares take in part of that weight.", "These states are calculated without spin–orbit coupling, which would split Hf 5d."], "values": {"filled_shells": {"Hf 5d": {"electrons_per_atom": 3.1, "centre_eV": -3.26, "lower_mark_eV": null, "upper_mark_eV": -0.8}, "Ni 3d": {"electrons_per_atom": 8.9, "centre_eV": -2.04, "lower_mark_eV": -3.7, "upper_mark_eV": -0.9}, "Pd 4d": {"electrons_per_atom": 9.2, "centre_eV": -3.75, "lower_mark_eV": -5.7, "upper_mark_eV": -1.8}, "As 4s": {"electrons_per_atom": 1.5, "centre_eV": -12.18, "lower_mark_eV": -13.2, "upper_mark_eV": -7.5}, "As 4p": {"electrons_per_atom": 3.7, "centre_eV": -4.3, "lower_mark_eV": -6.6, "upper_mark_eV": -1.2}}, "states_at_the_fermi_level_per_eV_per_atom": 0.08, "mean_states_per_eV_per_atom_in_ranges_from_the_fermi_level": {"−1.5 to 0 eV": 0.55, "−0.3 to 0 eV": 0.12, "0 to 0.3 eV": 0.11, "0 to 1.5 eV": 0.41}, "shares_at_the_fermi_level_percent": {"Hf 5d": 41, "As 4p": 24, "Pd 4d": 18, "Ni 3d": 11, "As 4s": 2, "the rest": 5}, "states_at_the_fermi_level_per_eV_per_atom_of_its_element": {"Hf 5d": 0.12, "Ni 3d": 0.097, "Pd 4d": 0.052, "As 4s": 0.003, "As 4p": 0.052}}, "structure": {"cell": {"a": 6.537, "b": 3.849, "c": 7.638, "beta": 91.77}, "sites": [["Hf", "1a", 0, 0, 0], ["Hf", "1a", 0.4948, 0, 0.1245], ["Hf", "1b", 0.5696, 0.5, 0.4991], ["Ni", "1b", 0.191, 0.5, 0.2506], ["Pd", "1a", 0.3985, 0, 0.7418], ["Pd", "1a", 0.8928, 0, 0.3787], ["Pd", "1b", 0.6717, 0.5, 0.8719], ["As", "1a", 0.282, 0, 0.4231], ["As", "1a", 0.8139, 0, 0.6904], ["As", "1b", 0.2697, 0.5, 0.9407], ["As", "1b", 0.7927, 0.5, 0.1882]], "relaxed_in": "r²SCAN", "starting_structure": "a calculated one from the Open Quantum Materials Database"}, "ground_state": {"method": "r²SCAN", "program": "our DFT code", "energy_above_hull_meV_per_atom": 15, "magnetic_order": "none"}, "notes_on_the_results": {"notes": ["Part of Hf 5d lies far down, among the s bands, which pull its lower mark down to −8.6 eV, so that isn't given as a value.", "Within 1.5 eV of the Fermi level the density of states, per eV and atom and averaged over about 0.1 eV, is highest (0.83) at −1.00 eV. Within 1.5 eV of the Fermi level it is lowest (0.077) at −0.05 eV."]}, "run_times": {"this_property": ["Our DFT code, r²SCAN single point with density of states (11 atoms, 270 k-points, 1,530-point k-mesh for the density of states): 81 s on 16 vCPUs (AMD EPYC)."]}}